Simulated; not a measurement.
{"subject": "A step of wet etching: the Si–N bond of Si(NHSiH₃)₂(NH₂)–NHSiH₃, attacked in water by HF₂⁻, with 3 further water molecules", "context": "The cluster is a free molecule that stands for one site of silicon nitride, with no lattice to hold it. The etchant is met in buffered and dilute HF. Clusters and etchants are crossed systematically, so this needn't be a workable etch, and one step's rate isn't a film's etch rate.", "cluster_smiles": "N[Si:1](N[SiH3])(N[SiH3])[NH:2][SiH3]", "etchant_smiles": "[F-:3].F", "numbered_atoms": "1 is the centre, 2 leaves it, and 3 or an atom like it attacks. Protons on N, O, S and halogens are free to move, so the names are of the starting forms.", "total_charge": -1, "method": {"search": "A learned potential (OrbMol-v2), with a correction for the solvent that we fitted to DFT, searched at random for the complexes, intermediates and saddles, with protons passing directly or by way of the other molecules. It kept only paths on which the named etchant breaks the named bond, though a water may bind the centre too, and which leave the cluster's other bonds whole. So an attack by another of the molecules, on another bond or on a capping group may be faster. Most of that search ran on a quicker network that we taught to copy the potential, which then refined the lowest. All structures are closed shells, so no path by way of radicals, or of the solid's own electrons and holes, was searched.", "structures_and_vibrations": "B3LYP-D4 in PySCF, in a C-PCM continuum of water with SMD's radii (but at least 2 Å for metals), then converged the lowest candidates, followed each saddle downhill to both its ends by relaxations in short steps, and gave the vibrations, by differences of its forces. Its basis is def2-SVP on H to F, and def2-TZVP on heavier atoms without the main groups' f functions, with diffuse functions on N, chalcogens and halogens. Every structure, vibration and energy here is from DFT or beyond. ", "energies": "Final energies are single points by PySCF, in the def2-TZVPD basis with density fitting, in SMD's continuum of water at 25 °C, with SMD18's radii for Br and I and at least 2 Å for each metal. Elements past Kr have def2's scalar-relativistic core potentials, and there is no other relativity, no spin–orbit coupling and no counterpoise correction. The second continuum is C-PCM, with 1.2 times the van der Waals radii (1.32 Å for H, and at least 2.4 Å for metals) and no surface tensions. The values in a vacuum are on the same structures. There most ions with two or more negative charges don't bind their last electrons, which only the basis holds in. CCSD(T) is a composite estimate of its basis limit in a vacuum, with ωB97M-V's solvation energy added: Hartree–Fock in quadruple zeta, MP2's correlation extrapolated from triple and quadruple zeta (both by PySCF), and Psi4's DLPNO-CCSD(T) less its local MP2 in triple zeta, with its normal cut-offs, but for a tight one on pairs and looser ones on triples. The bases are jun-cc-pV(n+d)Z for H, B to F and Al to Cl, cc-pwCVnZ for the d block, and aug-cc-pwCVnZ less its highest diffuse shell for the heavier p block, with core potentials from Cu on. The d block's outer cores and the heavier p block's d shells are correlated, and other cores are frozen. On 14 small reactions of ours, the local approximation was 0.014 eV (0.6% of their mean size) from canonical CCSD(T) on average, and at most 0.04 eV (3%), and bound every complex a little too weakly.", "charges_and_bond_orders": "Charges, Wiberg's bond orders (both in intrinsic atomic orbitals) and frontier levels are ωB97M-V's in SMD. Atoms are numbered by their lines in that point's own structure, and angles are in degrees.", "free_energies": "A free energy adds to each method's energy the zero-point and thermal terms of a rigid rotor and harmonic oscillator, with Grimme's free-rotor entropy for soft modes, at 1 mol/L. Each state is the lowest arrangement that was found for it, with no symmetry number or entropy of conformers, so values are for one bond. Changes of conformer and of hydrogen bonds, the moves of protons away from an intermediate's centre or within the reactants' and products' complexes, and a metal's uptake of water are all taken to be fast.", "barriers_and_rates": "The barrier is the largest rise in free energy along the path, from the separate reactants, their complex, or any intermediate that is reached before that rise's top. B3LYP-D4, with estimated thermal terms, judges which minima off the path are so reached. But where such a minimum seemed deep enough to raise the barrier, and its way in lay within about 30 kJ/mol of that top, ωB97M-V at 25 °C settles it for all methods. Every method's barrier is along the path that is lowest by ωB97M-V, which needn't be its own lowest. Rates are Eyring's, with no tunnelling or recrossing. The continuum is that of pure water at 25 °C at every temperature, which is a rough stand-in for a hot or concentrated bath, and its own entropy is counted in the energy. Bringing molecules together costs a gas's entropy here, so a barrier from the separate reactants probably grows too fast with temperature, by roughly 15 kJ/mol in 100 K, and these rates give no reliable activation energy."}, "known_errors": "These calculations missed their check against measurements, in every method. On 31 measured rates of molecules in water, ωB97M-V's barriers are 13 kJ/mol (17%) off on average, which is over a hundredfold in rate. It orders 49 of 53 clearly different pairs of molecules' rates rightly, but its differences are about as far off as the measured ones are large. Against 19 etch rates of Si, Ge and their compounds, each taken as one site's barrier, it's 27 kJ/mol (30%) off, and orders only 16 of 21 clear pairs rightly, so it doesn't predict selectivities. Its 22 activation energies are 30 kJ/mol (51%) too low on average. No molecule tested an oxidation, fluoride's attack on Si, or any bond of Si or Ge but Si–O, and nothing tested HfO₂, ZrO₂, a low-k film or any III–V compound but AlN. For Si–N bonds, ωB97M-V's barriers are 38 kJ/mol (40%) too low on average against six etch rates of silicon nitride, and they wrongly make it faster than silica in dilute HF. In our own tests, three new searches in place of the one, with an earlier and less thorough way of following them up, moved 102 barriers by 4 kJ/mol (6%) on average, 13 of them by over 10, and by at most 26. Converging and vibrating the structures again in a triple-zeta basis on every atom moved 21 smaller cases' barriers by 1.2 kJ/mol (1.4%) on average, and by at most 4. The forces leave out the grid's response. Adding it, on a finer grid, moved 34 structures' free energies by 0.3 kJ/mol on average (0.4% of a typical barrier), and by at most 3.", "separate_reactants": {"about": "The zero of every level is the cluster alone at 1 mol/L, and the etchant together with its waters at 1 mol/L, each in the continuum. The etchant's waters are arranged as in a further search, for forms with fewer hydrogen bonds, whose softer vibrations lower the free energy. ", "cluster": {"centre": "Si2", "centre's_charge": 1.76, "centre's_neighbours": [{"atoms": "Si2–N7", "group": "NH(Si), which leaves", "length_ang": 1.724, "bond_order": 0.75, "charge": -1.2, "hydrogen_bonds_accepted": 0}, {"atoms": "Si2–N1", "group": "NH₂", "length_ang": 1.716, "bond_order": 0.82, "charge": -1.05, "hydrogen_bonds_accepted": 0, "angle_from_the_leaving_atom": 110}, {"atoms": "Si2–N3", "group": "NH(Si)", "length_ang": 1.729, "bond_order": 0.73, "charge": -1.2, "hydrogen_bonds_accepted": 0, "angle_from_the_leaving_atom": 106}, {"atoms": "Si2–N5", "group": "NH(Si)", "length_ang": 1.72, "bond_order": 0.76, "charge": -1.19, "hydrogen_bonds_accepted": 0, "angle_from_the_leaving_atom": 109}], "highest_filled_eV": -9.426, "lowest_empty_eV": 0.859}, "etchant_with_its_waters": {"molecules": "HF₂⁻ + 3 H₂O", "highest_filled_eV": -11.33, "imaginary_modes_counted_as_real_per_cm": ["52i"]}}, "mechanism": "associative: the centre takes a new group, and the bond breaks afterwards", "lowest_path_found": [{"point": "the reactants' complex", "molecules": "Si₄H₁₅N₄⁺ + 2 F⁻ + 3 H₂O", "free_energy_at_25_C_kJ_per_mol": {"ωB97M-V": 30.6, "PBE0-D3(BJ)": 21.3, "r²SCAN-D4": 16.7, "LC-ωPBE-D3(BJ)": 28.6, "ωB97M-V in C-PCM": 35.7}, "energy_without_thermal_terms_by_ωB97M-V_kJ_per_mol": -53.2, "centre": "Si2", "centre's_charge": 1.76, "centre's_neighbours": [{"atoms": "Si2–N7", "group": "NH(Si), which leaves", "length_ang": 1.705, "bond_order": 0.8, "charge": -1.19, "hydrogen_bonds_accepted": 0}, {"atoms": "Si2–N1", "group": "NH₃", "length_ang": 1.82, "bond_order": 0.58, "charge": -0.82, "hydrogen_bonds_accepted": 0, "angle_from_the_leaving_atom": 108}, {"atoms": "Si2–N3", "group": "NH(Si)", "length_ang": 1.698, "bond_order": 0.82, "charge": -1.19, "hydrogen_bonds_accepted": 0, "angle_from_the_leaving_atom": 111}, {"atoms": "Si2–N5", "group": "NH(Si)", "length_ang": 1.695, "bond_order": 0.82, "charge": -1.21, "hydrogen_bonds_accepted": 0, "angle_from_the_leaving_atom": 111}]}, {"point": "saddle 1", "what": "Between the two ends of its descents, Si2–F9 forms.", "unstable_mode_per_cm": "92i", "that_mode_mostly_changes": ["Si2–F9"], "free_energy_at_25_C_kJ_per_mol": {"ωB97M-V": 41.8, "PBE0-D3(BJ)": 45.9, "r²SCAN-D4": 33.2, "LC-ωPBE-D3(BJ)": 47.0, "ωB97M-V in C-PCM": 55.2}, "energy_without_thermal_terms_by_ωB97M-V_kJ_per_mol": -46.5, "centre": "Si2", "centre's_charge": 1.75, "centre's_neighbours": [{"atoms": "Si2–N7", "group": "NH(Si), which leaves", "length_ang": 1.707, "bond_order": 0.82, "charge": -1.17, "hydrogen_bonds_accepted": 0}, {"atoms": "Si2–N1", "group": "NH₃", "length_ang": 1.84, "bond_order": 0.56, "charge": -0.79, "hydrogen_bonds_accepted": 0, "angle_from_the_leaving_atom": 113}, {"atoms": "Si2–N3", "group": "NH(Si)", "length_ang": 1.74, "bond_order": 0.74, "charge": -1.19, "hydrogen_bonds_accepted": 0, "angle_from_the_leaving_atom": 104}, {"atoms": "Si2–N5", "group": "NH(Si)", "length_ang": 1.708, "bond_order": 0.81, "charge": -1.18, "hydrogen_bonds_accepted": 0, "angle_from_the_leaving_atom": 122}, {"atoms": "Si2–F9", "group": "F", "length_ang": 2.389, "bond_order": 0.14, "charge": -0.67, "hydrogen_bonds_accepted": 2, "angle_from_the_leaving_atom": 77}]}, {"point": "intermediate 1", "what": "an adduct", "molecules": "Si₄H₁₅N₄F + F⁻ + 3 H₂O", "free_energy_at_25_C_kJ_per_mol": {"ωB97M-V": -24.6, "PBE0-D3(BJ)": -16.5, "r²SCAN-D4": -33.5, "LC-ωPBE-D3(BJ)": -16.6, "ωB97M-V in C-PCM": -14.1}, "energy_without_thermal_terms_by_ωB97M-V_kJ_per_mol": -119.0, "centre": "Si2", "centre's_charge": 1.74, "centre's_neighbours": [{"atoms": "Si2–N7", "group": "NH(Si), which leaves", "length_ang": 1.743, "bond_order": 0.75, "charge": -1.18, "hydrogen_bonds_accepted": 0}, {"atoms": "Si2–N1", "group": "NH₃", "length_ang": 1.981, "bond_order": 0.44, "charge": -0.77, "hydrogen_bonds_accepted": 0, "angle_from_the_leaving_atom": 90}, {"atoms": "Si2–N3", "group": "NH(Si)", "length_ang": 1.737, "bond_order": 0.75, "charge": -1.18, "hydrogen_bonds_accepted": 0, "angle_from_the_leaving_atom": 121}, {"atoms": "Si2–N5", "group": "NH(Si)", "length_ang": 1.755, "bond_order": 0.71, "charge": -1.17, "hydrogen_bonds_accepted": 1, "angle_from_the_leaving_atom": 120}, {"atoms": "Si2–F9", "group": "F", "length_ang": 1.753, "bond_order": 0.43, "charge": -0.61, "hydrogen_bonds_accepted": 0, "angle_from_the_leaving_atom": 89}]}, {"point": "saddle 2", "what": "Between the two ends of its descents, H31 moves from O13 to O12 and H34 moves from O12 to N3.", "unstable_mode_per_cm": "886i", "that_mode_mostly_changes": ["O12–H31", "O13–H31"], "free_energy_at_25_C_kJ_per_mol": {"ωB97M-V": 52.8, "PBE0-D3(BJ)": 48.2, "r²SCAN-D4": 30.0, "LC-ωPBE-D3(BJ)": 54.2, "ωB97M-V in C-PCM": 57.4}, "energy_without_thermal_terms_by_ωB97M-V_kJ_per_mol": -35.9, "note": "By ωB97M-V, with the thermal terms, it lies under a neighbouring minimum, and so is no barrier from that side.", "centre": "Si2", "centre's_charge": 1.76, "centre's_neighbours": [{"atoms": "Si2–N7", "group": "NH(Si), which leaves", "length_ang": 1.724, "bond_order": 0.79, "charge": -1.17, "hydrogen_bonds_accepted": 0}, {"atoms": "Si2–N1", "group": "NH₃", "length_ang": 1.945, "bond_order": 0.48, "charge": -0.79, "hydrogen_bonds_accepted": 0, "angle_from_the_leaving_atom": 92}, {"atoms": "Si2–N3", "group": "NH₂(Si)", "length_ang": 1.845, "bond_order": 0.56, "charge": -1.0, "hydrogen_bonds_accepted": 0, "angle_from_the_leaving_atom": 116}, {"atoms": "Si2–N5", "group": "NH(Si)", "length_ang": 1.725, "bond_order": 0.79, "charge": -1.17, "hydrogen_bonds_accepted": 0, "angle_from_the_leaving_atom": 128}, {"atoms": "Si2–F9", "group": "F", "length_ang": 1.743, "bond_order": 0.44, "charge": -0.61, "hydrogen_bonds_accepted": 0, "angle_from_the_leaving_atom": 90}], "other_changing_bonds": [{"atoms": "N3–H34", "length_ang": 1.082, "bond_order": 0.69}, {"atoms": "O12–H31", "length_ang": 1.214, "bond_order": 0.43}, {"atoms": "O12–H34", "length_ang": 1.623, "bond_order": 0.15}, {"atoms": "O13–H31", "length_ang": 1.212, "bond_order": 0.44}]}, {"point": "intermediate 2", "what": "an adduct", "molecules": "Si₄H₁₆N₄F⁺ + F⁻ + OH⁻ + 2 H₂O", "free_energy_at_25_C_kJ_per_mol": {"ωB97M-V": 55.6, "PBE0-D3(BJ)": 53.0, "r²SCAN-D4": 37.4, "LC-ωPBE-D3(BJ)": 57.8, "ωB97M-V in C-PCM": 61.1}, "energy_without_thermal_terms_by_ωB97M-V_kJ_per_mol": -41.8, "note": "It's the same molecule as intermediate 3, but for its conformer and any protons away from the centre, with a like group named as the one that leaves. So no saddle need be crossed between them.", "centre": "Si2", "centre's_charge": 1.76, "centre's_neighbours": [{"atoms": "Si2–N7", "group": "NH(Si), which leaves", "length_ang": 1.724, "bond_order": 0.79, "charge": -1.17, "hydrogen_bonds_accepted": 0}, {"atoms": "Si2–N1", "group": "NH₃", "length_ang": 1.935, "bond_order": 0.49, "charge": -0.79, "hydrogen_bonds_accepted": 0, "angle_from_the_leaving_atom": 92}, {"atoms": "Si2–N3", "group": "NH₂(Si)", "length_ang": 1.854, "bond_order": 0.55, "charge": -0.99, "hydrogen_bonds_accepted": 0, "angle_from_the_leaving_atom": 116}, {"atoms": "Si2–N5", "group": "NH(Si)", "length_ang": 1.725, "bond_order": 0.8, "charge": -1.17, "hydrogen_bonds_accepted": 0, "angle_from_the_leaving_atom": 128}, {"atoms": "Si2–F9", "group": "F", "length_ang": 1.745, "bond_order": 0.44, "charge": -0.61, "hydrogen_bonds_accepted": 0, "angle_from_the_leaving_atom": 90}]}, {"point": "intermediate 3", "what": "an adduct", "molecules": "Si₄H₁₆N₄F⁺ + F⁻ + OH⁻ + 2 H₂O", "free_energy_at_25_C_kJ_per_mol": {"ωB97M-V": 54.8, "PBE0-D3(BJ)": 52.1, "r²SCAN-D4": 36.6, "LC-ωPBE-D3(BJ)": 57.0, "ωB97M-V in C-PCM": 60.2}, "energy_without_thermal_terms_by_ωB97M-V_kJ_per_mol": -41.8, "note": "It's the same molecule as intermediate 2, but for its conformer and any protons away from the centre, with a like group named as the one that leaves. So no saddle need be crossed between them.", "centre": "Si2", "centre's_charge": 1.76, "centre's_neighbours": [{"atoms": "Si2–N7", "group": "NH₂(Si), which leaves", "length_ang": 1.853, "bond_order": 0.55, "charge": -0.99, "hydrogen_bonds_accepted": 0}, {"atoms": "Si2–N1", "group": "NH₃", "length_ang": 1.935, "bond_order": 0.49, "charge": -0.79, "hydrogen_bonds_accepted": 0, "angle_from_the_leaving_atom": 88}, {"atoms": "Si2–N3", "group": "NH(Si)", "length_ang": 1.724, "bond_order": 0.79, "charge": -1.17, "hydrogen_bonds_accepted": 0, "angle_from_the_leaving_atom": 116}, {"atoms": "Si2–N5", "group": "NH(Si)", "length_ang": 1.725, "bond_order": 0.8, "charge": -1.17, "hydrogen_bonds_accepted": 0, "angle_from_the_leaving_atom": 115}, {"atoms": "Si2–F9", "group": "F", "length_ang": 1.745, "bond_order": 0.44, "charge": -0.61, "hydrogen_bonds_accepted": 0, "angle_from_the_leaving_atom": 89}]}, {"point": "saddle 3", "what": "Between the two ends of its descents, H28 moves from N1 to O11.", "unstable_mode_per_cm": "663i", "that_mode_mostly_changes": ["O11–H28", "N1–H28"], "free_energy_at_25_C_kJ_per_mol": {"ωB97M-V": 51.5, "PBE0-D3(BJ)": 47.7, "r²SCAN-D4": 31.4, "LC-ωPBE-D3(BJ)": 53.8, "ωB97M-V in C-PCM": 58.2}, "energy_without_thermal_terms_by_ωB97M-V_kJ_per_mol": -33.9, "note": "By ωB97M-V, with the thermal terms, it lies under a neighbouring minimum, and so is no barrier from that side.", "centre": "Si2", "centre's_charge": 1.76, "centre's_neighbours": [{"atoms": "Si2–N7", "group": "NH₂(Si), which leaves", "length_ang": 1.999, "bond_order": 0.44, "charge": -0.96, "hydrogen_bonds_accepted": 0}, {"atoms": "Si2–N1", "group": "NH₃", "length_ang": 1.816, "bond_order": 0.6, "charge": -0.87, "hydrogen_bonds_accepted": 0, "angle_from_the_leaving_atom": 87}, {"atoms": "Si2–N3", "group": "NH(Si)", "length_ang": 1.728, "bond_order": 0.78, "charge": -1.17, "hydrogen_bonds_accepted": 0, "angle_from_the_leaving_atom": 91}, {"atoms": "Si2–N5", "group": "NH(Si)", "length_ang": 1.727, "bond_order": 0.79, "charge": -1.17, "hydrogen_bonds_accepted": 0, "angle_from_the_leaving_atom": 91}, {"atoms": "Si2–F9", "group": "F", "length_ang": 1.737, "bond_order": 0.45, "charge": -0.62, "hydrogen_bonds_accepted": 0, "angle_from_the_leaving_atom": 179}], "other_changing_bonds": [{"atoms": "N1–H28", "length_ang": 1.202, "bond_order": 0.53}, {"atoms": "O11–H28", "length_ang": 1.327, "bond_order": 0.34}]}, {"point": "intermediate 4", "what": "an adduct", "molecules": "Si₄H₁₅N₄F + F⁻ + 3 H₂O", "free_energy_at_25_C_kJ_per_mol": {"ωB97M-V": 19.9, "PBE0-D3(BJ)": 22.3, "r²SCAN-D4": 9.6, "LC-ωPBE-D3(BJ)": 25.1, "ωB97M-V in C-PCM": 31.2}, "energy_without_thermal_terms_by_ωB97M-V_kJ_per_mol": -76.5, "centre": "Si2", "centre's_charge": 1.74, "centre's_neighbours": [{"atoms": "Si2–N7", "group": "NH₂(Si), which leaves", "length_ang": 2.043, "bond_order": 0.41, "charge": -0.95, "hydrogen_bonds_accepted": 0}, {"atoms": "Si2–N1", "group": "NH₂", "length_ang": 1.752, "bond_order": 0.74, "charge": -1.0, "hydrogen_bonds_accepted": 1, "angle_from_the_leaving_atom": 87}, {"atoms": "Si2–N3", "group": "NH(Si)", "length_ang": 1.749, "bond_order": 0.73, "charge": -1.16, "hydrogen_bonds_accepted": 1, "angle_from_the_leaving_atom": 91}, {"atoms": "Si2–N5", "group": "NH(Si)", "length_ang": 1.738, "bond_order": 0.76, "charge": -1.17, "hydrogen_bonds_accepted": 0, "angle_from_the_leaving_atom": 90}, {"atoms": "Si2–F9", "group": "F", "length_ang": 1.735, "bond_order": 0.45, "charge": -0.62, "hydrogen_bonds_accepted": 0, "angle_from_the_leaving_atom": 179}]}, {"point": "saddle 4", "what": "Between the two ends of its descents, Si2–N7 breaks.", "unstable_mode_per_cm": "121i", "that_mode_mostly_changes": ["Si2–N7"], "free_energy_at_25_C_kJ_per_mol": {"ωB97M-V": 23.9, "PBE0-D3(BJ)": 29.7, "r²SCAN-D4": 17.1, "LC-ωPBE-D3(BJ)": 33.5, "ωB97M-V in C-PCM": 29.6}, "energy_without_thermal_terms_by_ωB97M-V_kJ_per_mol": -63.9, "centre": "Si2", "centre's_charge": 1.8, "centre's_neighbours": [{"atoms": "Si2–N7", "group": "NH₂(Si), which leaves", "length_ang": 2.511, "bond_order": 0.17, "charge": -1.0, "hydrogen_bonds_accepted": 0}, {"atoms": "Si2–N1", "group": "NH₂", "length_ang": 1.728, "bond_order": 0.79, "charge": -1.01, "hydrogen_bonds_accepted": 1, "angle_from_the_leaving_atom": 80}, {"atoms": "Si2–N3", "group": "NH(Si)", "length_ang": 1.719, "bond_order": 0.76, "charge": -1.2, "hydrogen_bonds_accepted": 0, "angle_from_the_leaving_atom": 84}, {"atoms": "Si2–N5", "group": "NH(Si)", "length_ang": 1.721, "bond_order": 0.78, "charge": -1.18, "hydrogen_bonds_accepted": 0, "angle_from_the_leaving_atom": 83}, {"atoms": "Si2–F9", "group": "F", "length_ang": 1.681, "bond_order": 0.53, "charge": -0.62, "hydrogen_bonds_accepted": 0, "angle_from_the_leaving_atom": 174}]}, {"point": "the products' complex", "molecules": "Si₃H₁₀N₃F₂⁻ + SiH₅N + 3 H₂O", "free_energy_at_25_C_kJ_per_mol": {"ωB97M-V": -32.9, "PBE0-D3(BJ)": -22.8, "r²SCAN-D4": -39.5, "LC-ωPBE-D3(BJ)": -20.3, "ωB97M-V in C-PCM": -27.5}, "energy_without_thermal_terms_by_ωB97M-V_kJ_per_mol": -118.1, "centre": "Si2", "centre's_charge": 1.81, "centre's_neighbours": [{"atoms": "Si2–N7", "group": "NH₂(Si), which leaves", "length_ang": 3.87, "bond_order": 0, "charge": -1.01, "hydrogen_bonds_accepted": 1}, {"atoms": "Si2–N1", "group": "NH₂", "length_ang": 1.756, "bond_order": 0.72, "charge": -1.0, "hydrogen_bonds_accepted": 1}, {"atoms": "Si2–N3", "group": "NH(Si)", "length_ang": 1.75, "bond_order": 0.71, "charge": -1.17, "hydrogen_bonds_accepted": 1}, {"atoms": "Si2–N5", "group": "NH(Si)", "length_ang": 1.743, "bond_order": 0.73, "charge": -1.18, "hydrogen_bonds_accepted": 0}, {"atoms": "Si2–F9", "group": "F", "length_ang": 1.755, "bond_order": 0.43, "charge": -0.64, "hydrogen_bonds_accepted": 0}, {"atoms": "Si2–F10", "group": "F", "length_ang": 1.764, "bond_order": 0.44, "charge": -0.63, "hydrogen_bonds_accepted": 1}]}], "net_reaction": {"about": "That bond's reaction with the neutral reagent, between separate molecules in the continuum with no explicit water, each at 1 mol/L but for water, which is pure. Against eight measured equilibria, ωB97M-V's net reactions are 28 kJ/mol (109%) too favourable for the four in which HF replaces a borate's OH, and 6 (47%) off on average for the rest. Against the NBS tables (Wagman et al., J. Phys. Chem. Ref. Data 11, Suppl. 2, 1982), ωB97M-V in SMD hydrates a lone HF 14 kJ/mol (43%) too weakly, and a water 4 kJ/mol (16%) too strongly, which by itself makes the side with HF too high.", "smiles": "F + N[Si](N[SiH3])(N[SiH3])N[SiH3] >> N[SiH3] + N[Si](F)(N[SiH3])N[SiH3]", "free_energy_at_25_C_kJ_per_mol": {"ωB97M-V": -82.4, "PBE0-D3(BJ)": -76.0, "r²SCAN-D4": -86.7, "LC-ωPBE-D3(BJ)": -74.7, "CCSD(T)": -81.3, "ωB97M-V in C-PCM": -83.8}, "energy_without_thermal_terms_by_ωB97M-V_kJ_per_mol": -71.7}, "other_saddles_or_held_points": {"about": "These are the structures' own B3LYP-D4 energies, with no thermal terms, above the reactants' complex. None is on the paths above.", "list": [{"between": ["intermediate 2", "an adduct"], "is_a_saddle": true, "energy_kJ_per_mol": 46.3, "changing_bonds_ang": ["N–H 1.31", "O–H 1.21"]}, {"between": ["the reactants' complex", "intermediate 4"], "is_a_saddle": true, "energy_kJ_per_mol": 52.1, "changing_bonds_ang": ["Si–F 2.42"]}]}, "starts_in_the_search": 10386, "series": ["Si(NH₂)–NHSiH₃, with NH₂ or NHSiH₃ on the centre, in which what changes is the number of NHSiH₃ groups on the centre", "Si(NHSiH₃)₂(NH₂)–NHSiH₃ with each etchant"], "structures_ang": {"the separate cluster": ["N -1.683 1.967 0.838", "Si -0.598 0.756 0.290", "N 0.693 1.296 -0.725", "Si 1.184 0.576 -2.216", "N 0.126 0.011 1.661", "Si 1.791 -0.418 1.836", "N -1.451 -0.433 -0.621", "Si -1.485 -2.130 -0.303", "H -1.323 2.717 1.427", "H -2.371 2.342 0.186", "H 1.184 2.150 -0.459", "H 2.419 1.266 -2.667", "H 1.474 -0.873 -2.068", "H 0.166 0.707 -3.294", "H -0.473 -0.176 2.466", "H 2.691 0.764 1.925", "H 2.274 -1.250 0.705", "H 1.926 -1.196 3.094", "H -2.026 -0.116 -1.403", "H -2.265 -2.776 -1.390", "H -2.129 -2.464 0.996", "H -0.123 -2.722 -0.276"], "the reactants' complex": ["N -0.608 -0.794 1.549", "Si -0.455 -0.559 -0.249", "N 0.534 -1.805 -0.844", "Si 0.225 -2.838 -2.197", "N 0.211 0.986 -0.454", "Si 1.470 1.430 -1.548", "N -2.016 -0.644 -0.929", "Si -2.784 0.618 -1.839", "F -0.412 2.925 1.431", "F 1.781 -0.534 2.585", "O 1.852 2.134 2.560", "O 3.143 -1.581 0.653", "O -2.153 1.406 2.473", "H 0.349 -0.729 2.023", "H -1.214 -0.054 1.978", "H 1.466 -1.885 -0.410", "H -0.964 -3.702 -1.978", "H 1.418 -3.699 -2.384", "H -0.015 -2.072 -3.448", "H -1.019 -1.701 1.796", "H 1.259 0.794 -2.872", "H 1.454 2.906 -1.703", "H 2.828 1.035 -1.081", "H -2.569 -1.490 -0.785", "H -3.023 1.838 -1.026", "H -4.089 0.089 -2.304", "H -1.973 1.016 -3.017", "H 3.518 -0.841 0.152", "H 1.000 2.424 2.143", "H 1.822 1.147 2.557", "H 2.657 -1.153 1.415", "H -0.067 1.732 0.218", "H -2.140 1.535 3.432", "H -1.484 2.066 2.102"], "saddle 1": ["N -0.213 -0.676 1.468", "Si -0.276 -0.270 -0.325", "N 0.425 -1.722 -0.979", "Si 0.000 -2.646 -2.372", "N 0.855 0.941 -0.739", "Si 2.197 0.768 -1.809", "N -1.867 -0.259 -0.944", "Si -2.992 1.054 -1.078", "F -1.219 1.673 0.695", "F 1.935 0.304 2.645", "O 0.707 2.642 2.324", "O 3.269 -1.509 1.336", "O -2.497 0.865 2.800", "H 0.653 -0.282 1.948", "H -1.024 -0.311 1.991", "H 1.262 -2.057 -0.498", "H -1.420 -3.088 -2.313", "H 0.878 -3.840 -2.422", "H 0.152 -1.891 -3.645", "H -0.195 -1.691 1.610", "H 1.812 0.304 -3.166", "H 2.834 2.104 -1.931", "H 3.223 -0.184 -1.304", "H -2.200 -1.137 -1.341", "H -3.979 0.575 -2.093", "H -2.402 2.296 -1.629", "H -3.794 1.358 0.130", "H 3.373 -1.164 0.437", "H -0.019 2.354 1.725", "H 1.224 1.811 2.473", "H 2.790 -0.787 1.829", "H 0.671 1.878 -0.384", "H -2.074 1.290 3.561", "H -2.087 1.300 2.004"], "intermediate 1": ["N -0.886 1.373 0.680", "Si 0.329 0.462 -0.592", "N 1.465 0.169 0.689", "Si 2.926 -0.728 0.557", "N -0.912 -0.734 -0.926", "Si -0.894 -1.833 -2.261", "N 0.424 1.911 -1.556", "Si 1.371 2.125 -2.979", "F 1.392 -0.344 -1.729", "F -1.656 -0.312 2.800", "O 0.619 0.584 3.730", "O -0.678 -2.443 1.542", "O -3.782 -0.642 1.274", "H -0.440 2.189 1.109", "H -1.738 1.717 0.227", "H 1.208 0.415 1.647", "H 3.929 -0.109 -0.349", "H 3.533 -0.779 1.917", "H 2.745 -2.135 0.106", "H -1.843 -0.565 -0.546", "H -0.691 -1.190 -3.586", "H -2.227 -2.497 -2.290", "H 0.133 -2.895 -2.113", "H -0.093 2.736 -1.258", "H 1.168 3.530 -3.429", "H 0.978 1.241 -4.107", "H 2.831 1.938 -2.765", "H -1.189 0.756 1.459", "H 0.490 1.529 3.895", "H -0.268 0.255 3.427", "H -0.614 -2.017 0.664", "H -3.608 -1.465 0.794", "H -2.997 -0.534 1.871", "H -1.026 -1.704 2.099"], "saddle 2": ["N -1.746 0.385 0.143", "Si -0.167 -0.128 -0.870", "N 0.563 -0.737 0.712", "Si 1.958 -1.861 0.671", "N -1.066 -1.288 -1.778", "Si -0.481 -2.271 -3.076", "N 0.162 1.514 -1.280", "Si 1.543 2.105 -2.137", "F 1.288 -0.615 -1.699", "F -1.547 -1.718 1.972", "O -1.893 0.187 3.757", "O 1.309 1.473 2.079", "O -0.992 2.224 2.159", "H -1.555 1.166 0.810", "H -2.522 0.676 -0.458", "H -0.220 -1.179 1.285", "H 3.171 -1.136 0.251", "H 2.125 -2.336 2.065", "H 1.653 -3.006 -0.207", "H -2.063 -1.377 -1.594", "H -1.652 -3.025 -3.598", "H 0.545 -3.259 -2.658", "H 0.088 -1.481 -4.199", "H -0.477 2.234 -0.949", "H 1.399 3.584 -2.210", "H 1.639 1.591 -3.528", "H 2.830 1.808 -1.458", "H -2.062 -0.409 0.726", "H -1.774 -0.561 3.114", "H -1.609 0.985 3.245", "H 0.177 1.906 2.152", "H 1.575 1.243 2.981", "H -1.066 3.179 2.292", "H 0.867 0.127 1.286"], "intermediate 2": ["N -1.056 1.086 0.968", "Si 0.552 0.647 -0.016", "N -0.451 -0.582 -0.975", "Si 0.176 -1.216 -2.533", "N 0.636 2.227 -0.703", "Si 1.882 2.850 -1.729", "N 1.325 0.062 1.410", "Si 2.876 -0.696 1.510", "F 1.949 0.177 -0.949", "F -2.758 0.601 -1.247", "O -4.068 -0.847 0.552", "O -0.836 -2.757 0.793", "O -2.042 -1.103 2.298", "H -0.928 1.902 1.573", "H -1.827 1.292 0.313", "H -1.424 -0.154 -1.143", "H 1.294 -2.144 -2.280", "H -0.954 -1.957 -3.142", "H 0.555 -0.087 -3.401", "H -0.072 2.907 -0.432", "H 1.566 4.285 -1.958", "H 1.950 2.184 -3.054", "H 3.234 2.774 -1.118", "H 0.811 0.107 2.288", "H 3.090 -1.044 2.940", "H 3.992 0.188 1.086", "H 2.970 -1.952 0.721", "H -1.401 0.293 1.579", "H -3.618 -0.308 -0.147", "H -3.366 -0.965 1.253", "H -1.304 -2.143 1.485", "H 0.041 -2.938 1.160", "H -2.175 -1.283 3.239", "H -0.623 -1.407 -0.341"], "intermediate 3": ["N -1.440 -0.396 0.999", "Si -0.217 -0.676 -0.474", "N 0.783 -1.705 0.481", "Si 2.297 -2.398 0.016", "N -1.505 -1.120 -1.534", "Si -1.364 -1.660 -3.172", "N 0.171 1.135 -0.410", "Si 0.971 1.922 -1.812", "F 0.909 -0.833 -1.798", "F -2.125 2.226 0.164", "O -1.614 2.766 2.712", "O 1.823 1.471 1.865", "O -0.136 0.581 3.212", "H -2.003 -1.228 1.197", "H -0.955 -0.123 1.900", "H 0.507 -1.885 1.444", "H 3.331 -1.385 -0.320", "H 2.788 -3.174 1.187", "H 2.191 -3.332 -1.134", "H -2.451 -1.143 -1.158", "H -0.852 -0.620 -4.099", "H -2.735 -2.030 -3.617", "H -0.500 -2.860 -3.320", "H -0.742 1.660 -0.193", "H 0.905 3.377 -1.540", "H 0.217 1.611 -3.039", "H 2.381 1.496 -1.884", "H -2.084 0.381 0.781", "H -1.831 2.606 1.759", "H -1.072 1.967 2.972", "H 2.497 0.779 1.791", "H 0.782 1.295 0.436", "H -0.021 0.218 4.100", "H 1.094 1.079 2.489"], "saddle 3": ["N 0.949 -1.332 -0.190", "Si 0.733 0.430 0.192", "N 0.899 0.837 1.862", "Si 2.340 1.399 2.636", "N 0.374 1.495 -1.119", "Si 1.522 2.383 -2.058", "N -1.213 0.045 0.440", "Si -2.344 1.294 1.038", "F 2.428 0.728 -0.043", "F -2.284 -0.887 -1.845", "O -0.584 -2.654 1.313", "O -2.517 -3.189 -0.497", "O -0.101 -1.615 -2.979", "H 1.931 -1.612 -0.124", "H 0.651 -1.542 -1.159", "H 0.104 0.729 2.487", "H 3.449 0.409 2.633", "H 2.862 2.662 2.056", "H 1.981 1.665 4.056", "H -0.591 1.613 -1.418", "H 2.323 3.343 -1.256", "H 0.739 3.166 -3.052", "H 2.472 1.524 -2.812", "H -1.251 -0.784 1.059", "H -1.983 1.628 2.431", "H -2.229 2.479 0.163", "H -3.718 0.746 0.985", "H 0.289 -2.026 0.536", "H -0.133 -3.333 1.833", "H -0.226 -2.528 -3.274", "H -1.812 -3.067 0.196", "H -2.476 -2.355 -1.025", "H -0.985 -1.343 -2.589", "H -1.599 -0.310 -0.479"], "intermediate 4": ["N 1.315 -1.048 -0.384", "Si 0.552 0.488 -0.026", "N 0.261 0.950 1.635", "Si 1.189 2.125 2.506", "N 0.040 1.494 -1.348", "Si 0.970 2.745 -2.086", "N -1.234 -0.501 -0.102", "Si -2.779 0.261 0.370", "F 2.077 1.315 0.003", "F -0.685 -2.890 1.056", "O 0.525 -1.929 -2.882", "O -0.974 -3.860 -1.387", "O 0.634 -1.767 3.019", "H 0.925 -1.867 0.086", "H 2.327 -1.054 -0.269", "H -0.649 0.765 2.053", "H 2.566 1.660 2.808", "H 1.292 3.442 1.826", "H 0.490 2.343 3.801", "H -0.872 1.348 -1.772", "H 1.329 3.851 -1.161", "H 0.126 3.324 -3.167", "H 2.231 2.269 -2.715", "H -1.103 -1.397 0.434", "H -2.938 1.517 -0.390", "H -3.889 -0.671 0.069", "H -2.715 0.526 1.823", "H 0.870 -1.542 -2.022", "H -0.026 -1.229 -3.263", "H 0.678 -0.859 2.662", "H -0.860 -3.520 -0.463", "H -0.500 -3.210 -1.948", "H 0.135 -2.257 2.311", "H -1.305 -0.823 -1.076"], "saddle 4": ["N 1.684 -0.765 -0.264", "Si 0.761 0.261 0.776", "N -0.419 -0.512 1.758", "Si -1.131 0.046 3.218", "N 0.514 1.918 0.382", "Si 1.394 3.266 1.011", "N -0.913 -0.087 -1.062", "Si -2.556 0.151 -0.514", "F 1.976 0.592 1.891", "F -0.010 -2.716 -1.649", "O -0.984 -3.327 0.664", "O 0.921 -1.627 -3.860", "O 2.272 0.583 -2.630", "H 2.545 -1.115 0.158", "H 1.197 -1.535 -0.736", "H -0.656 -1.470 1.467", "H -0.584 -0.617 4.437", "H -2.598 -0.197 3.224", "H -0.880 1.502 3.343", "H -0.713 -1.058 -1.351", "H 1.251 3.426 2.481", "H 0.843 4.482 0.359", "H 2.849 3.200 0.715", "H -0.629 0.515 -1.839", "H -2.630 1.331 0.380", "H -3.487 0.398 -1.650", "H -3.007 -1.063 0.200", "H 1.380 -0.831 -3.517", "H -0.629 -3.116 -0.248", "H -1.946 -3.276 0.572", "H 0.564 -2.067 -3.045", "H -0.203 2.157 -0.296", "H 1.729 1.385 -2.633", "H 2.095 0.162 -1.739"], "the products' complex": ["N 1.497 2.543 -0.489", "Si 0.684 1.144 0.195", "N -0.797 0.615 -0.571", "Si -2.370 1.253 -0.286", "N 1.285 0.312 1.603", "Si 0.882 0.629 3.244", "N -1.075 -2.274 0.642", "Si 0.170 -3.041 1.571", "F -0.274 2.186 1.234", "F 1.641 0.095 -0.852", "O 0.198 2.979 -2.933", "O 0.926 -0.998 -3.198", "O -0.921 -2.893 -2.157", "H 2.446 2.392 -0.830", "H 1.471 3.396 0.066", "H -0.708 0.019 -1.391", "H -3.293 0.579 -1.242", "H -2.501 2.717 -0.516", "H -2.877 0.973 1.083", "H 1.985 -0.407 1.439", "H -0.554 0.400 3.561", "H 1.677 -0.303 4.090", "H 1.210 2.009 3.695", "H -2.037 -2.468 0.923", "H -0.153 -4.490 1.632", "H 0.319 -2.555 2.970", "H 1.466 -2.853 0.877", "H 0.495 -0.293 -3.703", "H -0.430 2.245 -3.002", "H 0.641 2.839 -2.047", "H -0.973 -1.266 0.474", "H 1.237 -0.558 -2.375", "H -0.301 -2.223 -2.516", "H -0.966 -2.704 -1.187"]}, "run_times": ["search by a learned potential (OrbMol-v2) plus a model of solvation (34 atoms): 738 s on 32 vCPUs (AMD EPYC).", "convergence of saddles, with the descents to their ends, by B3LYP-D4 in C-PCM water, in PySCF, 6 runs (34 atoms): 628 to 1,279 s each on 16 vCPUs (AMD EPYC, Intel Xeon).", "relaxation of the lowest candidates by B3LYP-D4 in C-PCM water, in PySCF, 7 runs (34 atoms): 207 to 738 s each on 16 vCPUs (AMD EPYC, Intel Xeon).", "vibrations by B3LYP-D4 in C-PCM water, in PySCF, 11 runs (34 atoms): 970 to 1,900 s each on 32 vCPUs (AMD EPYC, Intel Xeon).", "def2-TZVPD single points in PySCF, in four functionals in SMD water, and in ωB97M-V also in C-PCM and a vacuum, 12 runs (34 atoms): 633 to 1,173 s each on 8 vCPUs (AMD EPYC).", "search by a learned potential (OrbMol-v2) plus a model of solvation, 4 runs (12 to 22 atoms): 138 to 445 s each on 16 vCPUs (AMD EPYC).", "relaxation of the lowest candidates by B3LYP-D4 in C-PCM water, in PySCF, 2 runs (17 to 22 atoms): 163 to 413 s each on 8 vCPUs (AMD EPYC).", "vibrations by B3LYP-D4 in C-PCM water, in PySCF, 2 runs (17 to 22 atoms): 304 to 444 s each on 16 vCPUs (AMD EPYC).", "relaxation of the lowest candidates by B3LYP-D4 in C-PCM water, in PySCF, 6 runs (2 to 12 atoms): 12 to 130 s each on 4 vCPUs (AMD EPYC, Intel Xeon).", "vibrations by B3LYP-D4 in C-PCM water, in PySCF, 5 runs (2 to 12 atoms): 7 to 189 s each on 4 vCPUs (AMD EPYC, Intel Xeon).", "def2-TZVPD single points in PySCF, in four functionals in SMD water, and in ωB97M-V also in C-PCM and a vacuum, 6 runs (2 to 22 atoms): 11 to 417 s each on 4 vCPUs (AMD EPYC, Intel Xeon).", "search by a learned potential (OrbMol-v2) plus a model of solvation, 2 runs (2 to 7 atoms): 11 to 22 s each on 4 vCPUs (AMD EPYC)."]}